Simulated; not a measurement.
{"material": "amorphous Be₀.₆P₀.₄O₁.₆ on SiGe₃", "family": "amorphous insulators on silicon, germanium and other cubic channels", "design": {"channel": "SiGe3", "host": "Be", "guest": "P", "share": 0.4, "nitrogen": 0}, "what": "one cell of amorphous Be₀.₆P₀.₄O₁.₆", "formula": "Be30O80P20", "method": "Quenched from the melt with the learned potential PET-MAD, which also gave the vibrations, and relaxed with its cell in r²SCAN (our DFT code). The gap with vibrations is from one snapshot, so its difference from the gap at rest is noisy. A gap is at Γ. It passes over one filled level for every 20 anions, and up to as many empty ones that are spread over fewer than ten atoms. The optical permittivity is from r²SCAN in VASP.", "check_against_measurements": {"summary": "This method failed its check, against internal photoemission from one group on 12 channels and photoemission from seven groups on silicon. Between channels, a change in the insulator's conduction edge over the channel's valence edge was 0.68 eV off (root mean square), where 0.5 was allowed and predicting no change gives 0.70. A change of insulator was 0.69 eV off for electrons, against 0.64, and 0.87 for holes, against 0.92. Without silica, both were about twice as far off as predicting no change. Against internal photoemission, the conduction edges of insulators other than silica lay 0.5 eV too low on silicon, on average, and 0.5 eV too high on germanium. Barriers for holes were 0.7 eV too high on average, and Al₂O₃'s and HfO₂'s on silicon 0.9 to 2.3 eV too high. Nine of the alloy channels weren't compared, SiGe among them. The channel's gap, which the barrier for electrons subtracts, is unchecked, as are the density, the permittivity and the bonds.", "properties": {}}, "caveats": ["By our own rule, a cell is partly crystallised if its cations' strongest Bragg peak is over half a perfect crystal's. Glassy ones have 0.15 to 0.4 of it, and some lie between.", "The hybrid's gaps of these glasses can miss those of real films by about 2 eV either way. Silica's is 9.9 eV against a measured 8.9 (Afanas'ev and Stesmans, 2000)."], "quench_ps": 14.7, "partly_crystallised": false, "density_g_cm3": 2.303, "optical_permittivity_zz": 2.291, "gap_ev": {"r2scan": 6.236, "hse06": 7.375, "dielectric_dependent_pbe0": 10.068, "dielectric_dependent_pbe0_with_vibrations": 9.496}, "cations": {"Be": {"anions_around": 3.467, "median_bond_angstrom": 1.585}, "P": {"anions_around": 4.0, "median_bond_angstrom": 1.528}}, "largest_force_left_ev_angstrom": 0.047, "structure_from_learned_potential": {"lattice_angstrom": [[11.633, 0.0, 0.0], [0.0, 11.633, 0.0], [0.0, 0.0, 11.633]], "sites_fractional": [["O", 0.581, 0.6443, 0.3593], ["O", 0.4441, 0.2644, 0.1179], ["O", 0.438, 0.3403, 0.4685], ["Be", 0.0423, 0.9189, 0.0378], ["Be", 0.8805, 0.8845, 0.93], ["Be", 0.8883, 0.7346, 0.6235], ["O", 0.8141, 0.9234, 0.4199], ["O", 0.8199, 0.1074, 0.2898], ["P", 0.4388, 0.8429, 0.9072], ["O", 0.0744, 0.7024, 0.3444], ["O", 0.1375, 0.2222, 0.5947], ["Be", 0.4835, 0.9789, 0.697], ["O", 0.4528, 0.93, 0.5749], ["O", 0.5455, 0.5399, 0.9446], ["P", 0.8225, 0.8083, 0.1508], ["O", 0.6619, 0.2115, 0.1775], ["O", 0.1282, 0.816, 0.0314], ["O", 0.0631, 0.3957, 0.2245], ["Be", 0.3549, 0.999, 0.5096], ["O", 0.406, 0.4739, 0.1051], ["O", 0.113, 0.3702, 0.8459], ["O", 0.0502, 0.174, 0.241], ["P", 0.2503, 0.7996, 0.0659], ["O", 0.9182, 0.2447, 0.6223], ["O", 0.2929, 0.264, 0.7463], ["P", 0.7863, 0.1756, 0.1757], ["O", 0.9339, 0.5263, 0.3545], ["Be", 0.493, 0.4432, 0.4063], ["O", 0.1791, 0.641, 0.5278], ["O", 0.2871, 0.8557, 0.1774], ["Be", 0.1074, 0.9566, 0.5711], ["O", 0.4346, 0.9093, 0.7982], ["Be", 0.4851, 0.814, 0.5233], ["P", 0.432, 0.3732, 0.1957], ["P", 0.4726, 0.2173, 0.4794], ["P", 0.5455, 0.6294, 0.849], ["O", 0.3349, 0.5225, 0.6095], ["P", 0.4448, 0.6602, 0.3434], ["Be", 0.9713, 0.6394, 0.2688], ["O", 0.7494, 0.9011, 0.2042], ["P", 0.0803, 0.7161, 0.4721], ["Be", 0.6135, 0.1694, 0.6679], ["Be", 0.5403, 0.1369, 0.8677], ["O", 0.4634, 0.2434, 0.8768], ["P", 0.8395, 0.1569, 0.6724], ["O", 0.5457, 0.0858, 0.7413], ["O", 0.2407, 0.2748, 0.9947], ["O", 0.4772, 0.3672, 0.7016], ["Be", 0.5606, 0.1541, 0.1026], ["O", 0.975, 0.2883, 0.4121], ["O", 0.9894, 0.0177, 0.5134], ["O", 0.0272, 0.2856, 0.0265], ["O", 0.9945, 0.9718, 0.9097], ["P", 0.1126, 0.5027, 0.1601], ["O", 0.6029, 0.1088, 0.9801], ["Be", 0.9871, 0.4062, 0.3483], ["P", 0.397, 0.3243, 0.7972], ["Be", 0.9336, 0.1966, 0.3203], ["P", 0.9136, 0.6449, 0.8323], ["Be", 0.4356, 0.4706, 0.9712], ["Be", 0.6675, 0.8352, 0.9657], ["Be", 0.7461, 0.9781, 0.3173], ["O", 0.8387, 0.5765, 0.9187], ["O", 0.8725, 0.2772, 0.1978], ["O", 0.3899, 0.9826, 0.3542], ["Be", 0.8771, 0.5884, 0.4514], ["O", 0.2851, 0.6745, 0.054], ["O", 0.3217, 0.3568, 0.2643], ["O", 0.0265, 0.5963, 0.1506], ["O", 0.5833, 0.1968, 0.5428], ["O", 0.4968, 0.0526, 0.1762], ["Be", 0.1648, 0.2321, 0.7308], ["O", 0.8142, 0.108, 0.0676], ["O", 0.49, 0.171, 0.3526], ["O", 0.1044, 0.1414, 0.8161], ["O", 0.9016, 0.0839, 0.767], ["Be", 0.0207, 0.2497, 0.5348], ["Be", 0.4682, 0.4914, 0.6461], ["O", 0.8667, 0.7221, 0.2367], ["O", 0.7953, 0.0636, 0.5824], ["O", 0.9173, 0.7697, 0.8695], ["O", 0.0895, 0.0252, 0.0982], ["O", 0.0754, 0.9561, 0.7096], ["P", 0.8731, 0.9605, 0.528], ["O", 0.4367, 0.7106, 0.8719], ["O", 0.4098, 0.7563, 0.4237], ["Be", 0.004, 0.2803, 0.1569], ["O", 0.6096, 0.9916, 0.3538], ["P", 0.2155, 0.512, 0.5608], ["O", 0.7524, 0.9309, 0.9308], ["O", 0.9602, 0.6729, 0.5219], ["P", 0.03, 0.036, 0.7993], ["O", 0.6531, 0.7046, 0.8732], ["O", 0.5893, 0.7327, 0.5545], ["O", 0.1491, 0.4628, 0.0363], ["P", 0.1395, 0.0816, 0.2024], ["O", 0.2263, 0.0127, 0.5431], ["Be", 0.7221, 0.0488, 0.9856], ["O", 0.8581, 0.6435, 0.7121], ["O", 0.5374, 0.8622, 0.9877], ["Be", 0.3115, 0.2205, 0.0914], ["O", 0.916, 0.8619, 0.0726], ["O", 0.3616, 0.4292, 0.8725], ["Be", 0.2758, 0.4639, 0.3366], ["O", 0.0324, 0.5884, 0.8264], ["O", 0.3221, 0.8663, 0.9671], ["O", 0.868, 0.8633, 0.6158], ["O", 0.3916, 0.5425, 0.3787], ["O", 0.7377, 0.7458, 0.0607], ["O", 0.2547, 0.1384, 0.1726], ["O", 0.752, 0.6066, 0.487], ["O", 0.3718, 0.1471, 0.528], ["O", 0.5324, 0.5851, 0.73], ["Be", 0.2817, 0.9391, 0.2789], ["Be", 0.3376, 0.5964, 0.1476], ["O", 0.2015, 0.445, 0.4482], ["Be", 0.0911, 0.4843, 0.7752], ["Be", 0.7455, 0.6527, 0.9641], ["O", 0.1656, 0.0002, 0.3017], ["Be", 0.2329, 0.1421, 0.5536], ["O", 0.4235, 0.6757, 0.2184], ["O", 0.105, 0.8312, 0.5183], ["O", 0.127, 0.4718, 0.6481], ["P", 0.1311, 0.3401, 0.9721], ["O", 0.2232, 0.5409, 0.2244], ["O", 0.7312, 0.2077, 0.7208], ["P", 0.5015, 0.042, 0.3046], ["O", 0.5313, 0.4067, 0.2729], ["P", 0.6249, 0.6253, 0.4899], ["O", 0.5589, 0.5133, 0.5209]]}, "structure_after_r2scan": {"lattice_angstrom": [[11.509, -0.083, -0.142], [-0.083, 11.702, -0.1], [-0.142, -0.1, 11.618]], "sites_fractional": [["O", 0.5839, 0.6517, 0.3625], ["O", 0.4441, 0.2671, 0.1193], ["O", 0.4442, 0.3447, 0.4672], ["Be", 0.0432, 0.9185, 0.037], ["Be", 0.879, 0.8815, 0.928], ["Be", 0.8836, 0.7291, 0.6202], ["O", 0.8088, 0.9178, 0.4187], ["O", 0.8208, 0.1064, 0.291], ["P", 0.4356, 0.8424, 0.9042], ["O", 0.0798, 0.695, 0.3486], ["O", 0.1371, 0.2226, 0.597], ["Be", 0.4777, 0.9818, 0.6983], ["O", 0.4502, 0.9335, 0.5749], ["O", 0.5442, 0.5504, 0.9487], ["P", 0.8242, 0.8103, 0.1511], ["O", 0.6606, 0.208, 0.1787], ["O", 0.1254, 0.8133, 0.0332], ["O", 0.0622, 0.3951, 0.2249], ["Be", 0.3539, 0.0036, 0.5073], ["O", 0.4061, 0.4748, 0.1045], ["O", 0.1107, 0.3671, 0.845], ["O", 0.0498, 0.1721, 0.2396], ["P", 0.25, 0.7964, 0.0639], ["O", 0.9157, 0.239, 0.6204], ["O", 0.2966, 0.2589, 0.7501], ["P", 0.7855, 0.1722, 0.1771], ["O", 0.9292, 0.5248, 0.3539], ["Be", 0.4984, 0.4478, 0.4065], ["O", 0.1858, 0.6424, 0.5361], ["O", 0.2925, 0.8535, 0.1755], ["Be", 0.1083, 0.9563, 0.5715], ["O", 0.4309, 0.913, 0.7995], ["Be", 0.4828, 0.8179, 0.5238], ["P", 0.4333, 0.3767, 0.1957], ["P", 0.4743, 0.2217, 0.4778], ["P", 0.5444, 0.6322, 0.8479], ["O", 0.3403, 0.5196, 0.6101], ["P", 0.4461, 0.6634, 0.343], ["Be", 0.971, 0.639, 0.2695], ["O", 0.7482, 0.9009, 0.2026], ["P", 0.0863, 0.7144, 0.4764], ["Be", 0.6104, 0.1713, 0.6698], ["Be", 0.5382, 0.1398, 0.8686], ["O", 0.472, 0.2518, 0.882], ["P", 0.8386, 0.1513, 0.672], ["O", 0.5386, 0.0913, 0.7415], ["O", 0.2399, 0.276, 0.9966], ["O", 0.4799, 0.3645, 0.7019], ["Be", 0.5583, 0.1501, 0.1022], ["O", 0.9765, 0.29, 0.413], ["O", 0.9869, 0.0122, 0.5156], ["O", 0.0241, 0.2826, 0.0248], ["O", 0.9957, 0.9675, 0.9069], ["P", 0.1099, 0.5014, 0.1606], ["O", 0.5986, 0.1033, 0.9802], ["Be", 0.9852, 0.4067, 0.3481], ["P", 0.4012, 0.3252, 0.799], ["Be", 0.9358, 0.1968, 0.3206], ["P", 0.9109, 0.6406, 0.8313], ["Be", 0.4371, 0.4745, 0.9725], ["Be", 0.666, 0.8314, 0.9625], ["Be", 0.7444, 0.9767, 0.3164], ["O", 0.8336, 0.5729, 0.9145], ["O", 0.8722, 0.2752, 0.1983], ["O", 0.3879, 0.9857, 0.3535], ["Be", 0.8785, 0.5898, 0.4519], ["O", 0.2839, 0.6721, 0.0507], ["O", 0.323, 0.3613, 0.2638], ["O", 0.022, 0.5924, 0.1512], ["O", 0.5854, 0.1988, 0.5436], ["O", 0.4895, 0.0532, 0.1743], ["Be", 0.1662, 0.2285, 0.7336], ["O", 0.8123, 0.1048, 0.0687], ["O", 0.4901, 0.1737, 0.3511], ["O", 0.1081, 0.1379, 0.8185], ["O", 0.9038, 0.0799, 0.765], ["Be", 0.0194, 0.2508, 0.5365], ["Be", 0.4714, 0.4875, 0.6476], ["O", 0.872, 0.7278, 0.2378], ["O", 0.7912, 0.0567, 0.5823], ["O", 0.9163, 0.764, 0.8732], ["O", 0.0942, 0.0285, 0.091], ["O", 0.0781, 0.9531, 0.7097], ["P", 0.8694, 0.9545, 0.5285], ["O", 0.434, 0.7125, 0.8602], ["O", 0.409, 0.7609, 0.4202], ["Be", 0.0032, 0.2781, 0.1558], ["O", 0.6084, 0.9948, 0.3508], ["P", 0.218, 0.5127, 0.5626], ["O", 0.7503, 0.928, 0.9281], ["O", 0.9667, 0.6703, 0.5256], ["P", 0.0322, 0.0322, 0.7992], ["O", 0.6533, 0.7093, 0.871], ["O", 0.5864, 0.7371, 0.5604], ["O", 0.1449, 0.4612, 0.0368], ["P", 0.1406, 0.0825, 0.2005], ["O", 0.2258, 0.0169, 0.5429], ["Be", 0.7191, 0.0443, 0.9846], ["O", 0.8546, 0.6408, 0.7101], ["O", 0.5355, 0.8584, 0.9882], ["Be", 0.3103, 0.2231, 0.095], ["O", 0.9163, 0.8659, 0.0741], ["O", 0.3637, 0.431, 0.8705], ["Be", 0.2767, 0.4676, 0.3369], ["O", 0.0294, 0.5833, 0.826], ["O", 0.3183, 0.8617, 0.9635], ["O", 0.8651, 0.8577, 0.6146], ["O", 0.3944, 0.5464, 0.3802], ["O", 0.7391, 0.7444, 0.0603], ["O", 0.256, 0.1436, 0.1785], ["O", 0.7572, 0.6245, 0.4923], ["O", 0.371, 0.1535, 0.5238], ["O", 0.5366, 0.5806, 0.7309], ["Be", 0.2801, 0.9369, 0.2765], ["Be", 0.3364, 0.5961, 0.1458], ["O", 0.2001, 0.4496, 0.4466], ["Be", 0.0908, 0.4812, 0.7751], ["Be", 0.7454, 0.6522, 0.963], ["O", 0.1637, 0.9974, 0.2958], ["Be", 0.2331, 0.1454, 0.5537], ["O", 0.4258, 0.6743, 0.2172], ["O", 0.1123, 0.8311, 0.5187], ["O", 0.1302, 0.4714, 0.6489], ["P", 0.1285, 0.338, 0.9718], ["O", 0.2235, 0.5426, 0.2239], ["O", 0.7325, 0.2017, 0.7241], ["P", 0.499, 0.045, 0.3029], ["O", 0.5353, 0.4122, 0.2737], ["P", 0.6273, 0.6333, 0.4937], ["O", 0.5677, 0.5176, 0.5202]]}, "run_times": ["r²SCAN and HSE06 on the channel's crystal in our DFT code (8 atoms): 227 s on 16 vCPUs (AMD EPYC).", "melt, quench and vibrations of the glass with PET-MAD, 6 runs (130 atoms): 2,276 to 2,643 s each on 4 vCPUs (Intel Xeon).", "r²SCAN relaxation of the glass in our DFT code, 6 runs (130 atoms): 268 to 477 s each on 16 vCPUs (Intel Xeon).", "levels of the glass in our DFT code, once with HSE06 and twice with dielectric-dependent PBE0, 6 runs (130 atoms): 238 to 381 s each on 16 vCPUs (AMD EPYC, Intel Xeon).", "melt and quench of the insulator on the channel with PET-MAD, 10 runs (247 atoms): 961 to 1,421 s each on 16 vCPUs (AMD EPYC, Intel Xeon).", "r²SCAN relaxation of the stack in our DFT code, 10 runs (247 atoms): 267 to 644 s each on 16 vCPUs (Intel Xeon)."]}